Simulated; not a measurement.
{"formula": "CaYCuTeSe2", "space_group": "Cmcm", "property": "Bader charges", "method": {"name": "r²SCAN+rVV10, with Bader's analysis of the density", "program": "our DFT code", "known_error": "In our tests on over 100 crystals, our DFT code's and VASP's mean charges of an element differed by 0.01 e in the median, and by about 0.3 e at most, in perchlorates, where our DFT code's match a calculation with all the electrons."}, "notes": ["A Bader charge is not an oxidation state: in a salt it's usually smaller, and in an alloy it also counts how the atoms share the space.", "Our own script averages the atoms' charges, and gives any maximum of the density on a bond between two like atoms of a non-metal or metalloid to those atoms.", "The values leave out spin–orbit coupling.", "The remaining notes are on the crystal's structure and ground state.", "r²SCAN+rVV10 puts Cu's and Ag's filled d levels too high, so such a compound's gap is typically 0.6 to 1.1 eV too narrow, and can close."], "structure": {"cell": {"a": 4.034, "b": 13.549, "c": 11.07}, "sites": [["Ca", "4c", 0, 0.2187, 0.25], ["Y", "4a", 0, 0, 0], ["Cu", "4c", 0, 0.5242, 0.25], ["Te", "4c", 0, 0.9013, 0.25], ["Se", "8f", 0, 0.3648, 0.5766]], "relaxed_in": "r²SCAN+rVV10", "starting_structure": "a calculated one from the Open Quantum Materials Database"}, "values": {"mean_charges_e": {"Ca": 1.51, "Y": 1.91, "Cu": 0.17, "Te": -1.09, "Se": -1.25}, "mean_basin_volumes_Å3": {"Ca": 14.6, "Y": 15.2, "Cu": 14.9, "Te": 38.6, "Se": 34.0}}, "ground_state": {"method": "r²SCAN+rVV10", "program": "our DFT code", "energy_above_hull_meV_per_atom": 41, "magnetic_order": "none"}, "run_times": {"this_property": ["Our DFT code, r²SCAN+rVV10 single point with Bader charges (12 atoms, 144 k-points): 45 s on 4 vCPUs (AMD EPYC)."]}}